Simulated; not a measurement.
{"formula": "Nd3S4", "space_group": "I-43d", "property": "surface energy and work function", "of": {"face": "(1 1 0)", "terminations": ["Nd, with S at 0.62 Å beneath it as cut", "S, with Nd at 0.14 Å beneath it as cut"]}, "method": {"name": "r²SCAN on a slab", "program": "our DFT code", "known_error": "In our r²SCAN tests, work functions were 0.2 eV too low on average and up to 0.7 (37 faces of 16 crystals), and five elements' mean surface energies within 21% of measurement; compounds' are untested."}, "notes": ["The surface stress is rough: in our test on one face of a metal, it went from 0.8 to 1.9 N/m with the mesh and the thickness.", "The cut breaks 23.0 Nd–S (2.89 to 3.06 Å) bonds per nm², for the two new faces together.", "The slab's two sides differ, so its energy and stress are their means, and any pair of numbers is in the order of the terminations.", "The slab is bare and stoichiometric. A learned potential (PET-OMat) chose its cut and starting positions, from which r²SCAN relaxed it, with its middle held. A reconstruction may have been missed, and no other thickness was tried.", "The remaining notes are on the crystal's structure and ground state.", "Nd is calculated as trivalent, with its 4f electrons held in the core, so their moment and levels are left out. Its PAW file is pslibrary's, regenerated with an added f projector that was set by agreement with VASP."], "caution": "The crystal's structure or ground state is in some doubt; see the notes after the results.", "structure": {"cell": {"a": 8.588}, "sites": [["Nd", "12a", 0.375, 0, 0.25], ["S", "16c", 0.0739, 0.0739, 0.0739]], "relaxed_in": "r²SCAN", "starting_structure": "a calculated one from the Materials Project", "slab": {"atoms": 28, "thickness_A": 12.1, "surface_cell": {"a": 7.44, "b": 7.44, "gamma": 109.5}}}, "values": {"mean_surface_energy_J_per_m2": 0.83, "work_function_eV": [2.39, 3.05], "mean_tensile_surface_stress_averaged_over_directions_N_per_m": 0.0, "outer_atoms_move_out_from_slab_middle_A": [{"Nd": -0.41}, {"S": -0.07}]}, "ground_state": {"method": "r²SCAN", "program": "our DFT code", "energy_above_hull_meV_per_atom": 39, "magnetic_order_without_4f_moments": "none"}, "notes_on_the_results": {"notes": ["Another cut of this face gives 0.83 J/m², as the mean of its two sides.", "The remaining notes are on the crystal's structure and ground state.", "Learned potentials relaxed some other structures of this formula and put them higher, and DFT didn't calculate them, so one may still be lower."]}, "run_times": {"this_property": ["The learned potential PET-OMat, first guess at the structure, which DFT may not use (14 atoms): 9 s on 4 vCPUs (Intel Xeon).", "The learned potential PET-OMat, screening and relaxations of candidate slabs, 3 runs (at most 112 atoms): from 53 s (1 face) to 3.2 min (9 faces) on 16 vCPUs, summing to 5.1 min.", "Our DFT code, r²SCAN relaxation in a fixed cell, 7 runs (cell with vacuum): from 42 s (28 atoms, 25 k-points, 6 steps) to 5.1 min (42 atoms, 25 k-points, 8 steps) on 16 vCPUs, summing to 12 min.", "Our DFT code, r²SCAN single point, 10 runs: from 29 s (14 atoms, 784 k-points) to 4.0 min (42 atoms, 40 k-points, cell with vacuum) on 16 vCPUs, summing to 17 min.", "Our DFT code, r²SCAN single point (14 atoms, 704 k-points): 3.2 min on 4 vCPUs (Intel Xeon).", "Together these used 9.4 vCPU-hours.", "These runs were for 7 cuts of its faces together."]}}